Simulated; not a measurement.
{"formula": "BaBr2·2H2O", "space_group": "C2/c", "property": "electronic permittivity and Born charges", "method": {"name": "HSE06 perturbation theory, with the ions held, on the structure from r²SCAN", "program": "dft", "known_error": "In our tests of HSE06 on 19 crystals without moments, the electronic permittivity was typically 2% from the measured one, and at worst 35% too low, but no tested crystal was molecular or hydrogen-bonded."}, "notes": ["The indices and the reflectance, at normal incidence, hold well below the gap and above the vibrations, and the polarisability is by Clausius and Mossotti's relation. A single permittivity is a mean over directions, and the single index and the reflectance follow from the mean electronic permittivity. The principal indices are listed lowest first, and the birefringence is their spread.", "Tensors have x along a and y in the plane of a and b, and a Born tensor is that of the atom at its site's listed position, with a row for each direction of the field. An element's sites are numbered in the structure's order.", "The structure's stability wasn't tested in HSE06.", "The remaining notes are on the crystal's structure and ground state.", "The gap in r²SCAN is typically 20 to 30% too narrow, by our tests."], "values": {"electronic_permittivity": 2.96, "refractive_index": 1.72, "principal_refractive_indices": [1.704, 1.718, 1.737], "birefringence": 0.033, "reflectance_below_the_gap": 0.07, "electronic_polarisability_Å3_per_formula_unit": 13.6, "electronic_permittivity_tensor": [[3.0, 0, 0.04], [0, 2.95, 0], [0.04, 0, 2.92]], "born_charges_e": [{"site": "Ba", "mean": 2.7, "tensor": [[2.71, 0, -0.01], [0, 2.63, 0], [-0.03, 0, 2.77]]}, {"site": "O", "mean": -1.26, "tensor": [[-1.31, -0.1, -0.02], [-0.08, -1.21, 0.12], [-0.01, 0.16, -1.26]]}, {"site": "H1", "mean": 0.58, "tensor": [[0.53, 0.09, 0.15], [0.15, 0.56, 0.28], [0.21, 0.26, 0.65]]}, {"site": "H2", "mean": 0.58, "tensor": [[0.74, 0.28, -0.08], [0.32, 0.56, -0.08], [-0.12, -0.11, 0.43]]}, {"site": "Br", "mean": -1.25, "tensor": [[-1.31, -0.03, -0.06], [-0.05, -1.23, 0.08], [-0.06, 0.08, -1.2]]}]}, "measured": ["Measured: refractive index 1.7266 (monoclinic, anisotropic crystal).", "Measured: refractive index 1.7266 (monoclinic)."], "structure": {"cell": {"a": 10.496, "b": 7.165, "c": 8.381, "beta": 113.53}, "sites": [["Ba", "4e", 0, 0.1023, 0.25], ["O", "8f", 0.0073, 0.2387, 0.9408], ["H", "8f", 0.073, 0.3136, 0.6306], ["H", "8f", 0.0869, 0.3154, 0.95], ["Br", "8f", 0.2172, 0.4758, 0.3519]], "relaxed_in": "r²SCAN", "starting_structure": "a calculated one from the Materials Project"}, "ground_state": {"method": "r²SCAN", "program": "dft", "energy_above_hull_meV_per_atom": 0, "magnetic_order": "none"}, "run_times": {"this_property": ["HSE06 single point (18 atoms, 12 k-points): 8 s on 16 vCPUs (AMD EPYC).", "HSE06 DFPT permittivity and Born charges with their ground state (18 atoms, 12 k-points, further k-points of its own for the field's response): 39 s on 16 vCPUs (AMD EPYC).", "Together these used 13 vCPU-minutes."]}}